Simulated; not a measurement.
{"formula": "Ba2ZnO3", "space_group": "C2/c", "property": "core-level shift in X-ray photoemission", "of": {"line": "O 1s", "reference": "IrO₂, in space group 136"}, "method": {"name": "r²SCAN without spin–orbit coupling, with a core electron taken out of one atom in a supercell of 72 atoms, and the valence electrons relaxed (ΔSCF). Our own script subtracts the reference crystal's result", "program": "VASP 6.6.1, with our DFT code and pydefect 0.10.1 for a charged supercell's images", "known_error": "In our tests on 16 lines of oxides with a gap, 11 shifts were 0.4 to 1.5 eV above the measured ones, by 1.1 on average, and the others, which were Ti's and those of the narrow-gap Bi₂O₂Se, were up to 0.8 below them."}, "notes": ["The hole leaves the supercell charged. The screening part includes a correction of +0.47 eV for its periodic images, with the electrons' permittivity of 3.9 to 4.1 that our DFT code gives in r²SCAN.", "Counted from the valence band's top, as the known error's measurements of such crystals are too, a shift tells as much of that top as of the atom's charge. Counted from the Fermi level, as most spectra are, the line would lie higher by up to that top's real distance from the conduction band. The top is r²SCAN's, whose error differs between kinds of state, so a small shift between two crystals with unlike tops may be the functional's.", "The sites of O are numbered as the structure lists them, and a value without a site is the mean over its atoms.", "A positive shift is a higher binding energy than the reference's. The initial-state part is from the level's depth in the ground state, and the screening part is positive where the hole is screened less well than in the reference. Satellites, vibrations and surfaces are left out.", "The level's depth is from the crystal's own cell, and the screening part from two runs of the supercell with the same settings, with the hole and without. There the hole's atom is a species of its own, and the others may have softer PAW files.", "The reference was calculated at its measured structure.", "The remaining notes are on the crystal's structure and ground state.", "The gap in r²SCAN is typically 20 to 30% too narrow, by our tests."], "values": {"binding_energy_from_the_valence_band_top_eV": 527.77, "binding_energy_shift_eV": -2.23, "initial_state_part_eV": -3.48, "screening_part_eV": 1.25, "binding_energy_from_the_valence_band_top_by_site_eV": {"O1": 527.94, "O2": 528.04, "O3": 527.7, "O4": 527.63}, "binding_energy_shift_by_site_eV": {"O1": -2.06, "O2": -1.96, "O3": -2.3, "O4": -2.37}, "initial_state_part_by_site_eV": {"O1": -3.37, "O2": -3.23, "O3": -3.52, "O4": -3.61}, "screening_part_by_site_eV": {"O1": 1.31, "O2": 1.28, "O3": 1.21, "O4": 1.24}, "counted_from": "the valence band's top", "reference_counted_from": "the Fermi level"}, "structure": {"cell": {"a": 5.849, "b": 11.374, "c": 12.585, "beta": 93.29}, "sites": [["Ba", "8f", 0.2336, 0.2051, 0.3474], ["Ba", "8f", 0.2409, 0.1037, 0.925], ["Zn", "8f", 0.2294, 0.4983, 0.8362], ["O", "4e", 0, 0.003, 0.25], ["O", "4e", 0, 0.4063, 0.25], ["O", "8f", 0.1818, 0.3297, 0.8669], ["O", "8f", 0.2271, 0.0985, 0.5352]], "relaxed_in": "r²SCAN", "starting_structure": "a measured one from the Crystallography Open Database"}, "ground_state": {"method": "r²SCAN", "program": "our DFT code", "energy_above_hull_meV_per_atom": 0, "magnetic_order": "none"}, "run_times": {"this_property": ["Our DFT code, r²SCAN DFPT permittivity and Born charges with their ground state (24 atoms, 24 k-points, 24-point k-mesh for the density and further k-points of its own for the field's response): 27 s on 16 vCPUs (AMD EPYC).", "pydefect, image-charge correction: 2 s on 4 vCPUs (AMD EPYC).", "Its runs, timed or not, include those on its reference."]}}